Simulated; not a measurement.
{"formula": "LiAlSi2O6", "space_group": "C2/c", "property": "relaxed structure and ground state", "method": {"name": "LDA", "program": "dft", "in_general": "The crystal is relaxed with density functional theory in a plane-wave PAW code, using LDA, the local density approximation, with spin. DFT starts from a learned potential's guess (PET-MAD or PET-OMat) where that lies near the starting structure, and from the starting structure too where the guess goes far. A few collinear magnetic orders are tried wherever a moment survives, and the relaxation keeps the starting symmetry unless such an order lowers it. All this is at 0 K, for perfectly ordered crystals, without zero-point energy, spin–orbit coupling, a Hubbard U or long-range dispersion forces.", "caveats": ["Its PAW files were made for PBE, and in tests two programs' LDA formation energies typically differed by 0.01 eV per atom, and by 0.02 in oxides."]}, "structure": {"cell": {"a": 9.436, "b": 8.299, "c": 5.18, "beta": 110.54}, "sites": [["Li", "4e", 0, 0.2278, 0.25], ["Al", "4e", 0, 0.5912, 0.25], ["Si", "8f", 0.2065, 0.0945, 0.7408], ["O", "8f", 0.1083, 0.416, 0.1429], ["O", "8f", 0.1358, 0.2699, 0.7022], ["O", "8f", 0.1431, 0.0192, 0.4313]], "relaxed_in": "LDA", "starting_structure": "a measured one from the Crystallography Open Database", "before_relaxation": {"space_group": "C2/c", "cell": {"a": 9.462, "b": 8.392, "c": 5.221, "beta": 110.18}, "sites": [["Li", "4e", 0, 0.2253, 0.25], ["Al", "4e", 0, 0.5933, 0.25], ["Si", "8f", 0.2059, 0.0935, 0.7441], ["O", "8f", 0.1097, 0.4177, 0.1406], ["O", "8f", 0.1353, 0.2671, 0.6995], ["O", "8f", 0.1434, 0.0133, 0.4417]]}}, "values": {"volume_Å3_per_atom": 9.5, "density_g_per_cm3": 3.25, "formation_energy_eV_per_atom": -3.139, "band_gap_eV": 5.71, "least_direct_gap_eV": 5.84, "magnetic_order": "none"}, "measured": ["Measured at 293 K: a = 9.462 Å, b = 8.392 Å, c = 5.221 Å and β = 110.18° (Acta Crystallographica B, 1999; COD 2003129). The relaxed volume is 2.4% smaller. In the measured cell, the relaxed fractional coordinates put every atom within 0.08 Å of its measured place."], "notes_on_the_results": {"notes": ["Relaxed LiAlSi₂O₆: space group C2/c, 20 atoms in the primitive cell, 9.50 Å³ per atom, 3.25 g/cm³", "Neighbours: Li has 6 O (2 at 2.05, 2 at 2.19 and 2 at 2.27 Å). Al has 6 O (2 at 1.80, 2 at 1.93 and 2 at 1.97 Å) [AlO₆ octahedron, angles 79 to 101°]. Si has 4 O at 1.58 to 1.64 Å [SiO₄ tetrahedron, angles 104 to 116°]. O1 has 1 Si at 1.64 Å, 2 Al at 1.93 and 1.97 Å and 1 Li at 2.05 Å. O2 has 1 Si at 1.58 Å, 1 Al at 1.80 Å (Si–O–Al 149°) and 1 Li at 2.27 Å. O3 has 2 Si at 1.62 and 1.63 Å (137° apart) and 1 Li at 2.19 Å. The shortest Li–Si distance is 2.83 Å, Li–Al 2.99 Å, Al–Al 3.00 Å, Si–Si 3.03 Å and Al–Si 3.08 Å.", "Formation energy: −3.139 eV per atom, from bcc Li (space group Im-3m), fcc Al (space group Fm-3m), Si (space group Fd-3m) and O₂ molecules.", "Magnetism: no moments survive from a start with parallel spins.", "Band gap (LDA): 5.71 eV, indirect, from the zone-boundary point k = (1, 0, 0) to Γ. The least direct gap is 5.84 eV, at Γ. Here k is in the reciprocal axes of the conventional cell."]}, "run_times": {"this_calculation": ["LDA single point, 2 runs (20 atoms): 11 s (48 k-points, spin-polarised) and 14 s (224 k-points) on 4 vCPUs (Intel Xeon).", "LDA relaxation (20 atoms, 48 k-points, 11 steps): 43 s on 4 vCPUs (Intel Xeon).", "LDA single point with band energies (20 atoms, 48 k-points, bands at 105 k-points): 5 s on 16 vCPUs (AMD EPYC).", "LDA single point with band energies (20 atoms, 48 k-points, bands at 10 k-points): 4 s on 4 vCPUs (Intel Xeon).", "Together these used 6.1 vCPU-minutes."]}}